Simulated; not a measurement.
{"formula": "Mn5Al", "space_group": "Cmmm", "property": "magnetic moments under pressure", "method": {"name": "r²SCAN, from cells of slightly less and more volume with the shape and atoms relaxed, at 0 K", "program": "dft", "known_error": "In our tests of r²SCAN on three strongly magnetic metals, the net moment's fall with pressure was within 12% of the measured one in two of them, but three times too small in YFe₂, and in 29 crystals whose d ln m/d ln V was 1 or more, another meta-GGA found no magnetic order in half, and typically differed by a factor of two in the rest."}, "notes": ["r²SCAN can give V, Cr or Mn moments that are too large, or that the real metal lacks, and may then make it far too soft. In one test, on ten metals in which a third or more of the atoms were of those elements and had at least 1 μB, three bulk moduli were 24 to 43% below the measured ones, and the rest within 18%.", "The remaining notes are on the crystal's structure and ground state.", "r²SCAN can give a metal moments that are too large, or that the real one lacks, and can choose the wrong order.", "r²SCAN's large moments on Mn made several metals' volumes over 5% too large in our tests."], "caution": "The crystal's structure or ground state is in some doubt; see the notes after the results.", "structure": {"cell": {"a": 4.358, "b": 9.27, "c": 4.367}, "sites": [["Mn", "2a", 0, 0, 0], ["Mn", "4i", 0, 0.3326, 0], ["Mn", "4j", 0, 0.1732, 0.5], ["Al", "2c", 0.5, 0, 0.5]], "relaxed_in": "r²SCAN", "starting_structure": "a guess, made by putting other elements into a known structure and scaling its cell"}, "values": {"log_moment_slope_with_log_volume": 0.63, "hydrostatic_bulk_modulus_GPa": 86.7}, "ground_state": {"method": "r²SCAN", "program": "dft", "energy_above_hull_meV_per_atom": 17, "magnetic_order": "antiferromagnetic"}, "notes_on_the_results": {"notes": ["With 2% less and more volume (steps of 0.02 in ln V), and the shape and atoms relaxed, in the same magnetic order, the pressure changes by +1.80 and −1.66 GPa, which is a bulk modulus of 86.7 GPa. Each 1% of volume changes a by 0.33%, b by 0.36% and c by 0.31%.", "The integral of the spin density's size, which is 3.32 μB per atom, changes by −1.28% when squeezed and by +1.23% when stretched, so d ln m/d ln V is 0.63.", "The remaining notes are on the crystal's structure and ground state.", "The crystal's relaxation moved far from the starting structure."]}, "run_times": {"this_property": ["r²SCAN relaxation in a fixed cell, 8 runs (12 atoms, 486 k-points, spin-polarised): from 13 s (1 step) to 34 s (3 steps) on 16 vCPUs (AMD EPYC), summing to 2.7 min."]}}